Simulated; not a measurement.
{"formula": "BiIrTe", "space_group": "P2_13", "property": "shifts of the vibrations at Γ with pressure", "method": {"name": "harmonic modes at Γ, from force constants by perturbation theory in r²SCAN, in cells with 2% less and more volume, with the shape and atoms relaxed", "program": "The DFT code, with our own scripts for the modes and their slopes", "known_error": "In our tests on 14 insulators without moments, half of 62 measured slopes, all under 10 cm⁻¹ per GPa, were met within 0.4, and nine in ten within 1.1."}, "notes": ["A Grüneisen parameter is −d ln ν/d ln V, and a slope is that times the frequency over the bulk modulus, both at zero pressure and 0 K.", "In our tests, two codes' Grüneisen parameters differed by up to 0.15 for lines above 170 cm⁻¹, and mostly by up to 0.4 for those from 90 to 150, and none under 90 was compared. For a line near 90 cm⁻¹ that pressure softens fast, they were −5.9 and −4.4.", "Polar modes are taken at their transverse frequencies.", "The vibrations are calculated without spin–orbit coupling, which can shift them with such heavy atoms.", "The remaining notes are on the crystal's structure and ground state.", "With spin–orbit coupling a gap in r²SCAN is usually too narrow, so it needn't be nearer the real one than the gap without."], "caution": "The crystal's structure or ground state is in some doubt; see the notes after the results.", "structure": {"cell": {"a": 6.568}, "sites": [["Bi", "4a", 0.3688, 0.3688, 0.3688], ["Ir", "4a", 0.0067, 0.0067, 0.0067], ["Te", "4a", 0.6254, 0.6254, 0.6254]], "relaxed_in": "r²SCAN", "starting_structure": "a calculated one from the Alexandria database"}, "values": {"highest_mode_slope_cm-1_per_GPa": 3.2, "highest_mode_gruneisen_parameter": 2.1, "least_gruneisen_parameter_of_modes_from_50_cm-1": 0.5, "modes": [{"frequency_cm-1": 78, "symmetry": "T", "allowed_in": "Raman and infrared", "gruneisen_parameter": 0.5, "slope_cm-1_per_GPa": 0.3, "kinetic_energy_and_motion": "Bi 50%, Ir 27%, Te 22%"}, {"frequency_cm-1": 79, "symmetry": "A", "allowed_in": "Raman", "gruneisen_parameter": 0.8, "slope_cm-1_per_GPa": 0.6, "kinetic_energy_and_motion": "Bi 61%, Te 23%, Ir 17%"}, {"frequency_cm-1": 93, "symmetry": "E", "allowed_in": "Raman", "gruneisen_parameter": 0.9, "slope_cm-1_per_GPa": 0.7, "kinetic_energy_and_motion": "Bi 53%, Ir 40%"}, {"frequency_cm-1": 114, "symmetry": "T", "allowed_in": "Raman and infrared", "gruneisen_parameter": 1.2, "slope_cm-1_per_GPa": 1.1, "kinetic_energy_and_motion": "Bi 79%, Ir 18%"}, {"frequency_cm-1": 125, "symmetry": "A", "allowed_in": "Raman", "gruneisen_parameter": 1.7, "slope_cm-1_per_GPa": 1.8, "kinetic_energy_and_motion": "Ir 75%, Bi 25%"}, {"frequency_cm-1": 129, "symmetry": "E", "allowed_in": "Raman", "gruneisen_parameter": 1.7, "slope_cm-1_per_GPa": 1.9, "kinetic_energy_and_motion": "Te 43%, Bi 37%, Ir 20%; stretches Ir–Bi"}, {"frequency_cm-1": 131, "symmetry": "T", "allowed_in": "Raman and infrared", "gruneisen_parameter": 2.1, "slope_cm-1_per_GPa": 2.3, "kinetic_energy_and_motion": "Ir 65%, Bi 22%; stretches Ir–Bi and Ir–Te"}, {"frequency_cm-1": 137, "symmetry": "T", "allowed_in": "Raman and infrared", "gruneisen_parameter": 1.6, "slope_cm-1_per_GPa": 1.8, "kinetic_energy_and_motion": "Ir 55%, Bi 23%, Te 22%; stretches Ir–Bi"}, {"frequency_cm-1": 151, "symmetry": "T", "allowed_in": "Raman and infrared", "gruneisen_parameter": 1.9, "slope_cm-1_per_GPa": 2.4, "kinetic_energy_and_motion": "Bi 52%, Ir 37%; stretches Ir–Bi"}, {"frequency_cm-1": 158, "symmetry": "A", "allowed_in": "Raman", "gruneisen_parameter": 1.3, "slope_cm-1_per_GPa": 1.7, "kinetic_energy_and_motion": "Te 77%"}, {"frequency_cm-1": 167, "symmetry": "T", "allowed_in": "Raman and infrared", "gruneisen_parameter": 1.8, "slope_cm-1_per_GPa": 2.5, "kinetic_energy_and_motion": "Te 76%, Bi 17%"}, {"frequency_cm-1": 176, "symmetry": "E", "allowed_in": "Raman", "gruneisen_parameter": 2.53, "slope_cm-1_per_GPa": 3.7, "kinetic_energy_and_motion": "Te 50%, Ir 40%; stretches Ir–Te"}, {"frequency_cm-1": 181, "symmetry": "T", "allowed_in": "Raman and infrared", "gruneisen_parameter": 1.91, "slope_cm-1_per_GPa": 2.9, "kinetic_energy_and_motion": "Te 78%; stretches Ir–Te"}, {"frequency_cm-1": 182, "symmetry": "T", "allowed_in": "Raman and infrared", "gruneisen_parameter": 2.1, "slope_cm-1_per_GPa": 3.2, "kinetic_energy_and_motion": "Te 51%, Ir 44%; stretches Ir–Te"}], "bulk_modulus_GPa": 120}, "ground_state": {"method": "r²SCAN", "program": "dft", "energy_above_hull_meV_per_atom": 0, "magnetic_order": "none"}, "notes_on_the_results": {"notes": ["A separate calculation of its harmonic spectrum, by frozen waves, found no imaginary mode at its own wavevectors.", "The remaining notes are on the crystal's structure and ground state.", "Without spin–orbit coupling, a narrow gap in r²SCAN of a compound of Sb, Te, Hg or Tl can be too wide as well as too narrow."]}, "run_times": {"this_property": ["r²SCAN relaxation in a fixed cell, 2 runs (12 atoms, 128 k-points, 3 steps): 29 to 30 s each on 4 vCPUs (AMD EPYC).", "r²SCAN relaxation in a fixed cell (12 atoms, 128 k-points, 3 steps): 12 s on 16 vCPUs (AMD EPYC).", "r²SCAN DFPT Γ-point phonons with their ground state, 3 runs (12 atoms, 5×5×5 k-mesh): 65 to 86 s each on 16 vCPUs (Intel Xeon), summing to 3.7 min.", "Together these used 66 vCPU-minutes."]}}